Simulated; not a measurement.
{"formula": "Y3Pd2Au3", "space_group": "P-62m", "property": "relaxed structure and formation energy", "method": {"name": "r²SCAN", "program": "dft", "known_error": "On alloys and other crystals with few anions or none in our tests, it missed measured formation enthalpies by 0.05 eV per atom and volumes by 1.5% on average. Its competing phases and elements may have used one too. Put on one zero, their energies agreed within 0.13 meV per atom in nine of ten, but about one magnetic run in fifty ended in another state."}, "notes": ["A learned potential took the relaxation's first steps, and DFT finished it. No distortion of lower symmetry was looked for, except any that an order of spins or orbitals brings, so the crystal may be unstable against one.", "The values with spin–orbit coupling rest on a further run, with no atom moved. All the others leave it out.", "The hull is built from a list of measured and predicted phases of these elements, in the same method. Most of those were relaxed by a learned potential and then loosely by DFT, which in a few left the potential's cell as it was.", "In our tests the cohesive energies of 22 transition metals missed by 0.4 eV per atom on average, and a compound carries its elements' errors in proportion.", "The states at the Fermi level are averaged over about 0.1 eV.", "The formation energy is relative to hcp Y (ferromagnetic in r²SCAN, unlike the real metal; the moments lower that metal by about 40 meV per Y atom), fcc Pd (ferromagnetic in r²SCAN, unlike the real metal; the moments lower that metal by about 10 meV per Pd atom) and fcc Au.", "Our list of phases has no other structure of this formula, so none was compared."], "values": {"formation_energy_eV_per_atom": -0.918, "energy_above_hull_meV_per_atom": 14, "cohesive_energy_eV_per_atom": 4.77, "band_gap_eV": 0.0, "states_at_fermi_level_per_eV_per_atom": 0.62, "unenhanced_sommerfeld_coefficient_mJ_per_K2_per_mol_of_atoms": 1.46, "density_g_per_cm3": 10.46, "volume_Å3_per_atom": 21.25, "magnetic_order": "none", "formation_energy_with_spin_orbit_eV_per_atom": -0.926, "band_gap_with_spin_orbit_eV": 0.0, "states_at_fermi_level_with_spin_orbit_per_eV_per_atom": 0.62, "dimensions_of_bonding": 3, "is_polar": false, "nearest_neighbours_Å": {"Pd–Au": 2.86, "Y–Pd": 2.91}, "neighbours": {"Y": "4 Pd at 2.91 Å, 6 Au (4 at 3.09 and 2 at 3.29 Å) and 2 Y at 3.68 Å", "Pd": "3 Au at 2.86 Å and 6 Y at 2.91 Å", "Au": "2 Pd at 2.86 Å, 2 Au at 2.99 Å and 6 Y (4 at 3.09 and 2 at 3.29 Å)"}, "shortest_distances_of_other_pairs_Å": {"Pd–Pd": 3.68}, "lowest_mixture_of_other_formulas": [{"formula": "Y2Pd5Au", "space_group": "Pbam", "share_of_atoms": 0.4, "formation_energy_eV_per_atom": -0.907, "structure_is_from": "Alexandria"}, {"formula": "YAu", "space_group": "Cmcm", "share_of_atoms": 0.317, "formation_energy_eV_per_atom": -0.957, "structure_is_from": "the Materials Project"}, {"formula": "Y7Au10", "space_group": "Cmce", "share_of_atoms": 0.283, "formation_energy_eV_per_atom": -0.939, "structure_is_by_analogy": true}], "energy_above_that_mixture_meV_per_atom": 14}, "structure": {"cell": {"a": 7.307, "c": 3.676}, "sites": [["Y", "3f", 0.3902, 0, 0], ["Pd", "2d", "1/3", "2/3", 0.5], ["Au", "3g", 0.764, 0, 0.5]], "relaxed_in": "r²SCAN", "before_relaxation": {"source": "a calculated one from the Alexandria database", "space_group": "P-62m", "cell": {"a": 7.4, "c": 3.662}, "sites": [["Y", "3f", 0.3938, 0, 0], ["Pd", "2d", "1/3", "2/3", 0.5], ["Au", "3g", 0.7645, 0, 0.5]]}}, "notes_on_the_results": {"notes": ["The relaxed crystal is itself among the listed phases, one from Alexandria.", "No lower state came from starting with parallel or opposed spins."]}, "run_times": {"relaxation_and_ground_state": ["The learned potential PET-MAD, first guess at the structure, which DFT may not use (8 atoms): 12 s on 4 vCPUs (AMD EPYC).", "r²SCAN single point, 10 runs: from 10 s (8 atoms, 250 k-points, light settings) to 82 s (16 atoms, 180 k-points, spin-polarised, light settings) on 4 vCPUs, summing to 4.2 min.", "r²SCAN single point, 2 runs (16 atoms, 180 k-points, spin-polarised, light settings): 24 to 29 s each on 16 vCPUs (AMD EPYC).", "r²SCAN relaxation (8 atoms, 250 k-points, 6 steps): 17 s on 4 vCPUs (AMD EPYC).", "r²SCAN relaxation (8 atoms, 686 k-points, 5 steps): 18 s on 16 vCPUs (Intel Xeon).", "r²SCAN single point with band energies (8 atoms, 396 k-points, bands at 132 k-points): 34 s on 4 vCPUs (Intel Xeon 6975P-C).", "r²SCAN single point with density of states (8 atoms, 128 k-points, 1,024-point k-mesh for the density of states): 30 s on 4 vCPUs (Intel Xeon Platinum 8488C).", "r²SCAN+SOC single point with density of states (8 atoms, 128 k-points, 1,024-point k-mesh for the density of states): 45 s on 4 vCPUs (Intel Xeon 6975P-C).", "Together these used 45 vCPU-minutes."]}}